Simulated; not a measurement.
{"material": "I4/mcm Co₂B(110) on P6₃/mmc Dy(0001)", "family": "joints between two conductors", "design": {"substrate": "Dy", "film": "Co2B", "fit": 1}, "method": "One abrupt interface between two stoichiometric slabs in vacuum, at 0 K, with the film strained to the substrate. Indices are on the axes of each space group's standard setting. Each crystal was relaxed beforehand in r²SCAN+rVV10 in VASP. The learned potential PET-MAD ranked its faces and endings, and with D3 chose the arrangement, and but for magnetic metals and some other magnets set the film's thinning and inner displacements and each slab's far face, which DFT holds as they are. r²SCAN+rVV10 in our DFT code (PAW, 480 eV, dipole correction) relaxed up to 6 Å on each side of the interface, and the same atoms of each slab alone, for up to three pairs of endings. The values are those of the pair with the highest work of separation less the cost of its two cuts, which is the potential's less what the bare slabs gain in DFT.", "check_against_measurements": {"summary": "The works were compared with published values for 30 pairs. The 6 pairs of solid elements, whose values rest on estimated surface energies, were 0.27 J/m² off (root mean square), but the 24 of a metal on a carbide, nitride or boride, mostly measured as liquid drops and then raised by 28% (the median by which the solid metals' calculated surface energies exceed their liquids' measured surface tensions), were 1.3 J/m² too high on average, and their differences hardly beat predicting none (1.15 against 1.26 J/m²). The work functions of 41 faces, nearly all of elements, were 0.31 eV off, and 0.11 eV too low on average. Works between other compounds, and the distance, are unchecked. About a fifth of the library was added after this comparison: most of its magnets, ordered alloys and semimetals, every crystal of over 24 atoms, and those with Pr, Nd or a noble gas.", "properties": {"work of separation": {"bar": "missed, with an error in a change of 1.18 J/m², against a bar of 0.45 and 1.44 for predicting no change", "least_change_taken_as_resolved": "1.45 J/m²"}, "contact potential": {"bar": "missed, with an error in a change of 0.41 eV, against a bar of 0.30 and 0.82 for predicting no change", "least_change_taken_as_resolved": "0.45 eV"}}}, "known_limit": "Where our DFT code holds a lanthanide's 4f shell in the core, it uses pslibrary's PAW files with an added f projector. That projector was set by agreement with VASP, so a repeat in VASP isn't wholly independent.", "warnings": ["The 4f electrons of Dy are held in the core, as for a trivalent atom, by pslibrary's PAW files with an added f projector that was set by agreement with VASP.", "Nothing tests how far the two crystals would react in time, or whether this interface could be grown. Other faces, endings or oxygen contents can give very different values."], "caution": "Some of these results are doubtful; see the notes after them.", "substrate": {"formula": "Dy", "space_group": "P6_3/mmc", "lattice_lengths_A": [3.62, 3.62, 5.563], "face": "(0001)", "cells_in_the_ending": 1, "outer_planes_before_relaxing": "Dy, Dy at 2.8 Å", "bare_work_function_eV": 3.35}, "film": {"formula": "Co2B", "space_group": "I4/mcm", "lattice_lengths_A": [4.914, 4.914, 4.244], "face": "(110)", "cells_in_the_ending": 1, "outer_planes_before_relaxing": "Co, B₂ at 0.6 Å, Co at 1.1 Å, Co₂ at 2.3 Å", "on_the_relaxed_bare_face": "each element's outermost atom lies at a depth of 0.0 Å for Co and 0.5 Å for B", "note": "The lattice lengths are the unstrained crystal's, and the bare levels the strained film's.", "bare_work_function_eV": 4.53}, "fit": "3 cells of Co₂B(110) on 4 of Dy(0001), with [1-13] along [11-20], in 45.4 Å² and 92 atoms; the film is strained by +4.2% and −1.5% in the plane and −1.5% along its normal", "values": {"work_of_separation_J_per_m2": 4.38, "shortest_distance_across_A": 2.48, "contact_potential_eV": 1.18}, "standard_errors": {"work_of_separation_J_per_m2": 0.03, "contact_potential_eV": 0.13, "shortest_distance_across_A": 0.04}, "definitions": {"work_of_separation_J_per_m2": "The energy to part the interface into two relaxed slabs, with the film still strained.", "shortest_distance_across_A": "The shortest distance between an atom of the substrate and one of the film.", "contact_potential_eV": "The film's work function less the substrate's, on the bare faces that join.", "standard_errors": "Rough allowances for tied endings, a field in a slab, charge in r²SCAN's bands or a semimetal's gap on the k-mesh. They aren't statistical, and leave out the method's own error."}, "search": ["the learned potential PET-MAD, with D3's dispersion, relaxed 32 placings of 2 pairs of endings, and has a work of separation of 3.93 J/m² for this one", "Dy ends, before relaxing and in one cell of its face, in Dy, Dy at 2.8 Å", "Co₂B ends, before relaxing and in one cell of its face, in Co, B₂ at 0.6 Å, Co at 1.1 Å, Co₂ at 2.3 Å", "the potential has no spin, and was given Y in place of Dy and Ni in place of Co", "in the search, ferromagnetic Co₂B kept its bulk's structure throughout"], "other_endings": ["in the same DFT with Co₂B ending in Co₂, Co at 1.2 Å, B₂ at 1.7 Å, Co at 2.3 Å, which ranks 0.00 J/m² behind: contact potential +1.44 eV and work of separation 4.33 J/m², with a bare work function of 4.79 eV for Co₂B and Co–Dy nearest across (its joined cell's furthest atom, of Dy, moved 0.82 Å)", "another pair of endings ties with the first, in this ranking or in the potential's alone, so its values could have come first"], "bonding": "shortest distance across 2.48 Å (Co–Dy, the film's atom first); contacts within 1.17 times their covalent radii and 0.7 Å of both atoms' shortest: Co–Dy 19.8 per nm² at 2.48–3.09 Å, B–Dy 17.6 per nm² at 2.62–2.95 Å", "structure": {"cell_A": [[7.24, 0.0, 0.0], [-3.62, 6.27, 0.0], [0.0, 0.0, 40.32]], "symbols": "Dy Dy Dy Dy Dy Dy Dy Dy Dy Dy Dy Dy Dy Dy Dy Dy Dy Dy Dy Dy Co Co Co B B Co Co Co Co B B Co Co Co Co B B Co Co Co Co B B Co Co Co Co B B Co Co Co Co B B Co Co Co Co B B Co Co Co Co B B Co Co Co Co B B Co Co Co Co B B Co Co Co Co B B Co Co Co Co B B Co", "substrate_atoms": 20, "positions_from_the_learned_potential_A": [[1.81, 1.03, 7.24], [0.0, 2.09, 9.98], [1.81, 1.04, 12.84], [-0.09, 2.15, 15.71], [1.34, 1.11, 18.72], [0.0, 4.17, 7.24], [-1.81, 5.22, 9.98], [-0.0, 4.18, 12.84], [-1.78, 5.26, 15.68], [0.24, 4.45, 18.59], [5.43, 1.03, 7.24], [3.62, 2.09, 9.98], [5.43, 1.04, 12.84], [3.57, 2.02, 15.72], [5.37, 0.87, 18.76], [3.62, 4.17, 7.24], [1.81, 5.22, 9.98], [3.62, 4.18, 12.84], [1.92, 5.21, 15.68], [4.02, 3.78, 18.73], [4.19, 3.01, 33.08], [-1.83, 5.12, 33.08], [2.99, 0.93, 31.93], [-0.63, 5.11, 31.37], [-2.44, 6.15, 31.37], [4.8, 4.06, 30.81], [-1.24, 6.14, 29.66], [3.6, 1.99, 29.66], [4.8, 4.06, 28.51], [-2.44, 6.15, 27.95], [-0.63, 5.11, 27.95], [2.99, 0.93, 27.39], [4.19, 3.01, 26.24], [-1.83, 5.12, 26.24], [2.99, 0.93, 25.08], [-0.63, 5.11, 24.53], [-2.44, 6.15, 24.53], [4.8, 4.06, 23.97], [-1.24, 6.14, 22.81], [3.6, 1.99, 22.81], [4.8, 4.06, 21.66], [-2.44, 6.15, 21.1], [-0.63, 5.11, 21.1], [2.99, 0.93, 20.54], [0.57, 0.92, 33.08], [1.79, 3.03, 33.08], [2.99, 5.11, 31.93], [2.99, 3.02, 31.37], [1.18, 4.06, 31.37], [1.18, 1.97, 30.81], [2.38, 4.05, 29.66], [3.6, 6.17, 29.66], [1.18, 1.97, 28.51], [1.18, 4.06, 27.95], [2.99, 3.02, 27.95], [2.99, 5.11, 27.39], [0.57, 0.92, 26.24], [1.79, 3.03, 26.24], [2.99, 5.11, 25.08], [2.99, 3.02, 24.53], [1.18, 4.06, 24.53], [1.18, 1.97, 23.97], [2.38, 4.05, 22.81], [3.6, 6.17, 22.81], [1.18, 1.97, 21.66], [1.18, 4.06, 21.1], [2.99, 3.02, 21.1], [2.99, 5.11, 20.54], [0.57, 5.1, 33.08], [5.41, 0.94, 33.08], [-0.63, 3.02, 31.93], [6.61, 0.93, 31.37], [4.8, 1.97, 31.37], [1.18, 6.15, 30.81], [6.0, 1.96, 29.66], [-0.02, 4.08, 29.66], [1.18, 6.15, 28.51], [4.8, 1.97, 27.95], [6.61, 0.93, 27.95], [-0.63, 3.02, 27.39], [0.57, 5.1, 26.24], [5.41, 0.94, 26.24], [-0.63, 3.02, 25.08], [6.61, 0.93, 24.53], [4.8, 1.97, 24.53], [1.18, 6.15, 23.97], [6.0, 1.96, 22.81], [-0.02, 4.08, 22.81], [1.18, 6.15, 21.66], [4.8, 1.97, 21.1], [6.61, 0.93, 21.1], [-0.63, 3.02, 20.54]], "relaxed_positions_A": [[1.81, 1.03, 7.24], [0.0, 2.09, 9.98], [1.81, 1.04, 12.84], [-0.03, 2.12, 15.68], [1.4, 1.09, 18.71], [0.0, 4.17, 7.24], [-1.81, 5.22, 9.98], [0.0, 4.18, 12.84], [-1.8, 5.23, 15.66], [0.17, 4.44, 18.65], [5.43, 1.03, 7.24], [3.62, 2.09, 9.98], [5.43, 1.04, 12.84], [3.59, 2.03, 15.68], [5.4, 0.92, 18.82], [3.62, 4.17, 7.24], [1.81, 5.22, 9.98], [3.62, 4.18, 12.84], [1.89, 5.19, 15.68], [3.93, 3.83, 18.7], [4.19, 3.0, 33.09], [-1.83, 5.12, 33.09], [2.99, 0.93, 31.94], [-0.63, 5.11, 31.38], [-2.44, 6.15, 31.38], [4.8, 4.06, 30.82], [-1.24, 6.14, 29.67], [3.6, 1.98, 29.67], [4.8, 4.06, 28.52], [-2.44, 6.15, 27.96], [-0.63, 5.11, 27.96], [2.99, 0.93, 27.4], [4.19, 3.0, 26.25], [-1.83, 5.12, 26.25], [2.99, 0.93, 25.09], [-0.61, 5.09, 24.51], [-2.43, 6.15, 24.53], [4.81, 4.06, 23.95], [-1.22, 6.16, 22.82], [3.59, 1.98, 22.82], [4.8, 4.09, 21.66], [-2.42, 6.12, 21.08], [-0.73, 5.15, 21.05], [3.07, 0.95, 20.54], [0.57, 0.91, 33.09], [1.79, 3.03, 33.09], [2.99, 5.11, 31.94], [2.99, 3.02, 31.38], [1.18, 4.06, 31.38], [1.18, 1.97, 30.82], [2.38, 4.05, 29.67], [3.6, 6.16, 29.67], [1.18, 1.97, 28.52], [1.18, 4.06, 27.96], [2.99, 3.02, 27.96], [2.99, 5.11, 27.4], [0.57, 0.91, 26.25], [1.79, 3.03, 26.25], [2.99, 5.11, 25.09], [2.99, 3.02, 24.53], [1.16, 4.07, 24.51], [1.18, 1.97, 23.95], [2.4, 4.08, 22.82], [3.6, 6.15, 22.82], [1.21, 1.98, 21.65], [1.27, 4.0, 21.05], [2.95, 3.02, 21.07], [2.98, 5.19, 20.54], [0.57, 5.09, 33.09], [5.41, 0.94, 33.09], [-0.63, 3.02, 31.94], [6.61, 0.93, 31.38], [4.8, 1.97, 31.38], [1.18, 6.15, 30.82], [6.0, 1.96, 29.67], [-0.02, 4.07, 29.67], [1.18, 6.15, 28.52], [4.8, 1.97, 27.96], [6.61, 0.93, 27.96], [-0.63, 3.02, 27.4], [0.57, 5.09, 26.25], [5.41, 0.94, 26.25], [-0.63, 3.01, 25.09], [6.6, 0.94, 24.51], [4.82, 1.97, 24.51], [1.19, 6.16, 23.95], [5.99, 1.95, 22.76], [-0.03, 4.05, 22.76], [1.14, 6.09, 21.64], [4.67, 2.16, 21.01], [6.84, 0.9, 21.01], [-0.67, 2.94, 20.51]], "largest_force_eV_per_A": 0.374}, "notes_on_the_results": {"warnings": ["Relaxation hadn't settled in the joined cell (0.37 eV/Å)."]}, "run_times": ["structure search with the learned potential PET-MAD and D3 (92 atoms): 93 s on 16 vCPUs (AMD EPYC).", "r²SCAN+rVV10 relaxation of a slab in our DFT code, 5 runs (20 to 92 atoms): 39 to 5,178 s each on 16 vCPUs (AMD EPYC).", "r²SCAN+rVV10 single point of a slab in our DFT code, 2 runs (92 atoms): 1,490 to 2,697 s each on 60 vCPUs (Intel Xeon).", "r²SCAN+rVV10 single point of a slab in our DFT code, 3 runs (20 to 72 atoms): 55 to 1,093 s each on 16 vCPUs (AMD EPYC).", "r²SCAN+rVV10 relaxation of a slab in our DFT code (92 atoms): 18,460 s on 16 vCPUs (AMD EPYC)."]}